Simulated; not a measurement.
{"formula": "C14H22O4", "space_group": "P-1", "property": "electric field gradients and quadrupole couplings", "method": {"name": "r²SCAN+rVV10", "program": "dft", "known_error": "In our tests on 74 crystals, 83 quadrupole couplings of various elements lay typically 10% from the measured ones, and within 25% four times in five, though small ones can be far off."}, "notes": ["The gradients are for atoms at rest. Vzz is the tensor's principal value of largest size. A coupling is the size of eQVzz/h, for the isotope's tabulated quadrupole moment Q (Stone, IAEA, INDC(NDS)-0833, 2021). A site's number counts its element's sites in the structure's order.", "Our tests had no ²H. Where water or a CH₃, NH₃ or NH₄ group turns, a measured coupling is an average, and can be far smaller.", "The remaining notes are on the crystal's structure and ground state.", "In a crystal of molecules, the gap in r²SCAN+rVV10 was typically 35 to 45% narrower than by G₀W₀ in our tests."], "caution": "Some of these results are doubtful; see the notes after them.", "structure": {"cell": {"a": 8.214, "b": 9.542, "c": 9.787, "alpha": 65.09, "beta": 85.91, "gamma": 74.61}, "sites": [["C", "2i", 0.029, 0.0468, 0.2588], ["C", "2i", 0.1141, 0.0496, 0.1378], ["C", "2i", 0.1609, 0.5919, 0.2251], ["C", "2i", 0.1566, 0.879, 0.7374], ["C", "2i", 0.1629, 0.1798, 0.5814], ["C", "2i", 0.2378, 0.3657, 0.1436], ["C", "2i", 0.238, 0.7702, 0.8932], ["C", "2i", 0.2591, 0.5271, 0.1183], ["C", "2i", 0.259, 0.0078, 0.6757], ["C", "2i", 0.2801, 0.524, 0.6859], ["C", "2i", 0.3162, 0.6851, 0.6412], ["C", "2i", 0.3444, 0.8346, 0.9363], ["C", "2i", 0.3488, 0.9859, 0.8154], ["C", "2i", 0.3863, 0.7436, 0.4851], ["H", "2i", 0.0547, 0.1089, 0.0251], ["H", "2i", 0.0279, 0.5942, 0.2191], ["H", "2i", 0.0922, -0.0132, 0.3702], ["H", "2i", 0.0666, 0.2244, 0.6465], ["H", "2i", 0.1006, 0.1911, 0.4812], ["H", "2i", 0.1045, 0.3706, 0.1354], ["H", "2i", 0.1717, 0.7119, 0.1993], ["H", "2i", 0.2106, 0.5143, 0.3407], ["H", "2i", 0.1881, 0.5347, 0.6042], ["H", "2i", 0.2485, -0.0072, 0.1482], ["H", "2i", 0.2281, 0.4838, 0.7973], ["H", "2i", 0.2508, 0.2552, 0.5473], ["H", "2i", 0.2873, 0.2779, 0.2567], ["H", "2i", 0.3057, 0.3244, 0.062], ["H", "2i", 0.2998, 0.749, 0.4021], ["H", "2i", 0.3576, 0.9683, 0.6083], ["H", "2i", 0.3923, 0.5244, 0.1228], ["H", "2i", 0.3948, 0.4335, 0.6884], ["H", "2i", 0.4075, 0.8622, 0.4479], ["H", "2i", 0.4073, 0.676, 0.7233], ["H", "2i", 0.4858, 0.8506, 0.0761], ["H", "2i", 0.5067, 0.661, 0.4841], ["O", "2i", 0.1599, 0.7966, 0.644], ["O", "2i", 0.193, 0.6349, 0.9634], ["O", "2i", 0.4165, 0.0834, 0.8233], ["O", "2i", 0.4311, 0.7736, 0.0687]], "relaxed_in": "r²SCAN+rVV10", "starting_structure": "a measured one from the Crystallography Open Database"}, "values": {"sites": {"C1": {"Vzz_1e21_V_per_m2": 2.77, "asymmetry": 0.79}, "C2": {"Vzz_1e21_V_per_m2": 2.89, "asymmetry": 0.34}, "C3": {"Vzz_1e21_V_per_m2": 0.66, "asymmetry": 0.63}, "C4": {"Vzz_1e21_V_per_m2": 3.03, "asymmetry": 0.25}, "C5": {"Vzz_1e21_V_per_m2": 1.01, "asymmetry": 0.27}, "C6": {"Vzz_1e21_V_per_m2": 0.71, "asymmetry": 0.66}, "C7": {"Vzz_1e21_V_per_m2": -3.06, "asymmetry": 0.04}, "C8": {"Vzz_1e21_V_per_m2": 5.14, "asymmetry": 0.12}, "C9": {"Vzz_1e21_V_per_m2": 0.51, "asymmetry": 0.57}, "C10": {"Vzz_1e21_V_per_m2": 0.67, "asymmetry": 0.39}, "C11": {"Vzz_1e21_V_per_m2": 3.91, "asymmetry": 0.06}, "C12": {"Vzz_1e21_V_per_m2": -2.32, "asymmetry": 0.77}, "C13": {"Vzz_1e21_V_per_m2": 4.35, "asymmetry": 0.3}, "C14": {"Vzz_1e21_V_per_m2": 0.36, "asymmetry": 0.5}, "H1": {"Vzz_1e21_V_per_m2": 2.9, "asymmetry": 0.05, "isotope": "2H", "quadrupole_coupling_size_MHz": 0.2, "highest_NQR_line_MHz": 0.153}, "H2": {"Vzz_1e21_V_per_m2": 2.78, "asymmetry": 0.03, "isotope": "2H", "quadrupole_coupling_size_MHz": 0.192, "highest_NQR_line_MHz": 0.146}, "H3": {"Vzz_1e21_V_per_m2": 2.75, "asymmetry": 0.06, "isotope": "2H", "quadrupole_coupling_size_MHz": 0.19, "highest_NQR_line_MHz": 0.146}, "H4": {"Vzz_1e21_V_per_m2": 2.81, "asymmetry": 0.03, "isotope": "2H", "quadrupole_coupling_size_MHz": 0.194, "highest_NQR_line_MHz": 0.147}, "H5": {"Vzz_1e21_V_per_m2": 2.73, "asymmetry": 0.03, "isotope": "2H", "quadrupole_coupling_size_MHz": 0.189, "highest_NQR_line_MHz": 0.143}, "H6": {"Vzz_1e21_V_per_m2": 2.74, "asymmetry": 0.03, "isotope": "2H", "quadrupole_coupling_size_MHz": 0.19, "highest_NQR_line_MHz": 0.144}, "H7": {"Vzz_1e21_V_per_m2": 2.77, "asymmetry": 0.04, "isotope": "2H", "quadrupole_coupling_size_MHz": 0.192, "highest_NQR_line_MHz": 0.145}, "H8": {"Vzz_1e21_V_per_m2": 2.82, "asymmetry": 0.03, "isotope": "2H", "quadrupole_coupling_size_MHz": 0.195, "highest_NQR_line_MHz": 0.148}, "H9": {"Vzz_1e21_V_per_m2": 2.79, "asymmetry": 0.03, "isotope": "2H", "quadrupole_coupling_size_MHz": 0.193, "highest_NQR_line_MHz": 0.146}, "H10": {"Vzz_1e21_V_per_m2": 2.89, "asymmetry": 0.05, "isotope": "2H", "quadrupole_coupling_size_MHz": 0.199, "highest_NQR_line_MHz": 0.152}, "H11": {"Vzz_1e21_V_per_m2": 2.83, "asymmetry": 0.02, "isotope": "2H", "quadrupole_coupling_size_MHz": 0.196, "highest_NQR_line_MHz": 0.148}, "H12": {"Vzz_1e21_V_per_m2": 2.85, "asymmetry": 0.03, "isotope": "2H", "quadrupole_coupling_size_MHz": 0.197, "highest_NQR_line_MHz": 0.149}, "H13": {"Vzz_1e21_V_per_m2": 2.83, "asymmetry": 0.03, "isotope": "2H", "quadrupole_coupling_size_MHz": 0.195, "highest_NQR_line_MHz": 0.148}, "H14": {"Vzz_1e21_V_per_m2": 2.78, "asymmetry": 0.02, "isotope": "2H", "quadrupole_coupling_size_MHz": 0.192, "highest_NQR_line_MHz": 0.145}, "H15": {"Vzz_1e21_V_per_m2": 2.79, "asymmetry": 0.02, "isotope": "2H", "quadrupole_coupling_size_MHz": 0.193, "highest_NQR_line_MHz": 0.146}, "H16": {"Vzz_1e21_V_per_m2": 2.69, "asymmetry": 0.02, "isotope": "2H", "quadrupole_coupling_size_MHz": 0.186, "highest_NQR_line_MHz": 0.141}, "H17": {"Vzz_1e21_V_per_m2": 2.65, "asymmetry": 0.09, "isotope": "2H", "quadrupole_coupling_size_MHz": 0.183, "highest_NQR_line_MHz": 0.141}, "H18": {"Vzz_1e21_V_per_m2": 2.81, "asymmetry": 0.02, "isotope": "2H", "quadrupole_coupling_size_MHz": 0.194, "highest_NQR_line_MHz": 0.147}, "H19": {"Vzz_1e21_V_per_m2": 2.84, "asymmetry": 0.02, "isotope": "2H", "quadrupole_coupling_size_MHz": 0.197, "highest_NQR_line_MHz": 0.148}, "H20": {"Vzz_1e21_V_per_m2": 2.61, "asymmetry": 0.08, "isotope": "2H", "quadrupole_coupling_size_MHz": 0.18, "highest_NQR_line_MHz": 0.139}, "H21": {"Vzz_1e21_V_per_m2": 3.17, "asymmetry": 0.13, "isotope": "2H", "quadrupole_coupling_size_MHz": 0.219, "highest_NQR_line_MHz": 0.171}, "H22": {"Vzz_1e21_V_per_m2": 2.83, "asymmetry": 0.01, "isotope": "2H", "quadrupole_coupling_size_MHz": 0.195, "highest_NQR_line_MHz": 0.147}, "O1": {"Vzz_1e21_V_per_m2": 18.6, "asymmetry": 0.99, "isotope": "17O", "quadrupole_coupling_size_MHz": 11.5, "highest_NQR_line_MHz": 3.06}, "O2": {"Vzz_1e21_V_per_m2": 15.9, "asymmetry": 0.46, "Vzz_axis": "at 28° to its shortest bond (to C)", "isotope": "17O", "quadrupole_coupling_size_MHz": 9.85, "highest_NQR_line_MHz": 2.85}, "O3": {"Vzz_1e21_V_per_m2": -15.3, "asymmetry": 0.11, "Vzz_axis": "at 88° to its shortest bond (to C)", "isotope": "17O", "quadrupole_coupling_size_MHz": 9.47, "highest_NQR_line_MHz": 2.84}, "O4": {"Vzz_1e21_V_per_m2": 15.5, "asymmetry": 0.7, "Vzz_axis": "at 45° to the line to its nearest atom, an H", "isotope": "17O", "quadrupole_coupling_size_MHz": 9.61, "highest_NQR_line_MHz": 2.67}}}, "ground_state": {"method": "r²SCAN+rVV10", "program": "dft", "energy_above_hull_meV_per_atom": 172, "magnetic_order": "none"}, "notes_on_the_results": {"notes": ["By Löwdin's projections, O1's p orbital along the axis of Vzz holds 1.23 electrons, and the two across it 1.76 each on average; O2's p orbital along the axis of Vzz holds 1.27 electrons, and the two across it 1.71 each on average; O4's p orbital along the axis of Vzz holds 1.33 electrons, and the two across it 1.77 each on average. These counts move charge from anions to cations, so they compare only between sites with like neighbours, and to about 0.03 electron. In our tests such counts followed large changes of a gradient, but not always those of about 10%.", "Where the asymmetry is near 1, Vzz's sign and axis say little.", "The remaining notes are on the crystal's structure and ground state.", "Its volume ends 6% smaller than in the measured structure from which it began. The calculation leaves out thermal and zero-point expansion."]}, "run_times": {"this_property": ["r²SCAN+rVV10 single point with electric field gradients (80 atoms, 60 k-points): 29 s on 16 vCPUs (Intel Xeon).", "r²SCAN+rVV10 single point (80 atoms, 60 k-points): 58 s on 16 vCPUs (Intel Xeon).", "Together these used 23 vCPU-minutes."]}}